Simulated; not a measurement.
{"formula": "Sr9Sn3O2", "space_group": "P-3m1", "property": "vacancy", "of": {"defect": "Sr vacancy", "site": ["Sr", "6i", 0.1709, 0.8291, 0.327], "charge": 0}, "method": {"name": "r²SCAN supercell, relaxed in a fixed cell", "program": "dft", "known_error": "In 25 pure metals the vacancy's energy was 0.3 eV from the measured one on average and up to 1.1 eV off, and five vacancies other than O's in compounds with a gap were 0.2 to 1.1 eV too low; no alloy or metallic compound was checked, and of magnetic compounds only two oxides, whose O vacancies were 0.3 and 0.9 eV too high."}, "notes": ["It is in a supercell of 84 atoms that repeats every 12.8 Å.", "This functional tends to spread holes that may really be localised, with a distortion and a deep level, and no starting structure was made to localise a single one.", "Only the neutral defect was calculated, though in a crystal with a gap a charged one may cost less.", "An element's sites are numbered in the order in which the structure lists them.", "The values leave out spin–orbit coupling."], "caution": "Some of these results are doubtful; see the notes after them.", "values": {"formation_energy_with_its_atom_put_in_its_element_eV": 0.62, "the_same_with_no_atom_moved_eV": 1.79, "element_as": "fcc Sr (space group Fm-3m, ferromagnetic in r²SCAN, unlike the real metal; the moments lower that metal by about 8 meV per Sr atom)", "change_of_net_moment_muB": null}, "structure": {"cell": {"a": 7.385, "c": 9.053}, "sites": [["Sr", "3e", 0.5, 0, 0], ["Sr", "6i", 0.1709, 0.8291, 0.327], ["Sn", "1a", 0, 0, 0], ["Sn", "2d", "1/3", "2/3", 0.6682], ["O", "2d", "1/3", "2/3", 0.1629]], "relaxed_in": "r²SCAN", "starting_structure": "a calculated one from the Alexandria database"}, "ground_state": {"method": "r²SCAN", "program": "dft", "energy_above_hull_meV_per_atom": 49, "magnetic_order": "none"}, "notes_on_the_results": {"notes": ["Of the sites that DFT relaxed, the cheapest is Sr2. The energy with no atom moved is rough, since it adds the gain by relaxing as found on the relaxation's coarser k-points.", "Relaxing moves the nearest atom, O, by 0.05 Å outwards.", "Its cell has no net moment, but it has spin density of both signs, little of which lies on any one atom. A state with another net moment lies within 0.01 eV of this one, so its moment is unsure. The crystal's gap in r²SCAN is 0.16 eV, and the vacancy leaves 1.0 holes in the valence band or near it.", "The vacancy is set against the supercell relaxed without it, which lies 0.06 eV under the undistorted crystal. A learned potential (PET-OMat) gave DFT its first guesses. It finds the crystal itself ready to distort, as DFT does, so it didn't look for other minima, and one may be lower. From the undistorted crystal, DFT reached the same energy. Also relaxed: Sr1, 0.21 eV higher (its largest move is Sr's 0.44 Å).", "The crystal lies above a mixture that has elemental Sr, so Sr's chemical potential in it may be above the element's, which would raise the energy by as much.", "The remaining notes are on the crystal's structure and ground state.", "In r²SCAN, a gap as narrow as this crystal's is often half the real one, or less."]}, "run_times": {"this_property": ["The learned potential PET-OMat, relaxations of a supercell with a vacancy (83 atoms, 2 defect positions): 58 s on 16 vCPUs (AMD EPYC).", "r²SCAN relaxation in a fixed cell, 3 runs (83 atoms, 3 k-points): from 2.6 min (5 steps) to 5.4 min (6 steps) on 4 vCPUs (Intel Xeon), summing to 12 min.", "r²SCAN relaxation in a fixed cell, 5 runs (3 k-points): from 36 s (83 atoms, 6 steps) to 2.5 min (83 atoms, spin-polarised, 8 steps) on 16 vCPUs, summing to 7.7 min.", "r²SCAN relaxation in a fixed cell (83 atoms, 3 k-points, spin-polarised, 4 steps): 10 s on one H100 GPU.", "r²SCAN single point, 8 runs: from 55 s (83 atoms, 3 k-points, spin-polarised) to 6.7 min (83 atoms, 18 k-points, spin-polarised) on 16 vCPUs, summing to 18 min.", "r²SCAN single point, 5 runs: from 34 s (14 atoms, 108 k-points) to 12 min (83 atoms, 3 k-points, spin-polarised) on 4 vCPUs, summing to 36 min.", "r²SCAN single point, 6 runs (83 atoms, 3 k-points, spin-polarised): 7 to 9 s each on one H100 GPU, summing to 44 s.", "r²SCAN single point (14 atoms, 18 k-points): 4 s on 4 vCPUs (AMD EPYC 9R05).", "r²SCAN single point, 2 runs (83 atoms, 3 k-points, spin-polarised): 3.2 to 4.0 min each on 16 vCPUs (Intel Xeon).", "Together these used 12 vCPU-hours and 54 s of an H100.", "Its runs, timed or not, include those on the perfect crystal, but not any shared ones behind its element's energy."]}}